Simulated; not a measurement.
{"formula": "Co3RuIr12", "space_group": "P4/mmm", "property": "magnetic ground state among collinear orders", "method": {"name": "r²SCAN", "program": "dft", "known_error": "On metals of V to Ni other than oxides and halides in our tests, it told rightly whether a magnet has a net moment or is an antiferromagnet in 82 of 96, made strong magnets' net moments 14% too large on average, and gave moments to 13 of 22 that have no magnetic order. Its competing phases and elements may have used any of our builds. Put on one zero, their energies agreed within 0.13 meV per atom in nine of ten, but about one magnetic run in fifty ended in another state."}, "notes": ["The moments are spins alone, and a site's is that within a sphere whose radius is about 0.4 of its atom's shortest bond.", "A label such as Co1 counts that element's sites, in the structure's order.", "The values with spin–orbit coupling rest on a further run, with no atom moved and the spins started along c. All the others leave it out.", "r²SCAN puts the magnetic metals Cr, Fe and Co too low in energy beside many of their compounds, so one that has been made can seem unstable, most of all where that element is among its competing phases.", "Plain r²SCAN's moments in the antiferromagnetic metals that we tested were about right where the measured ones are large, but 1 to 2 μB too high where those are about 2 μB or less. Plain r²SCAN also gives moments, small or large, to many metals that have no magnetic order."], "caution": "Some of these results are doubtful; see the notes after them.", "values": {"magnetic_order": "antiferromagnetic", "kind_of_order_is_decided_in_this_method": true, "net_moment_μB_per_formula_unit": 0.0, "site_moments_μB": {"Co1": [2.02, -2.02], "Co2": [2.07, -2.07], "Ru": [0.08, -0.08], "Ir4": [0.06, -0.06, 0.0], "Ir5": [0.06, -0.06, 0.0]}, "with_spin_orbit": {"sizes_of_spin_moments_μB": {"Co": 2.01}}, "without_it_on_the_same_k_points": {"sizes_of_spin_moments_μB": {"Co": 2.06}}, "list_of_orders": [{"order": "the ground state's order (spins opposed in all of the Co1–Co2 pairs at 3.77 Å, half of the Co1–Co1 pairs at 3.80 Å and none of the Co2–Co2 pairs at 7.64 Å)", "energy_meV_per_magnetic_atom": -76}, {"order": "spins opposed in all of the Co1–Co2 pairs at 3.77 Å, half of the Co1–Co1 pairs at 3.80 Å and all of the Co2–Co2 pairs at 7.64 Å", "energy_meV_per_magnetic_atom": -68}, {"order": "spins opposed in none of the Co1–Co2 pairs at 3.77 Å, half of the Co1–Co1 pairs at 3.80 Å and none of the Co2–Co2 pairs at 7.64 Å", "energy_meV_per_magnetic_atom": -65}, {"order": "parallel spins", "energy_meV_per_magnetic_atom": 0}]}, "structure": {"cell": {"a": 3.794, "c": 15.19}, "sites": [["Co", "1a", 0, 0, 0], ["Co", "2g", 0, 0, 0.2457], ["Ru", "1b", 0, 0, 0.5], ["Ir", "1c", 0.5, 0.5, 0], ["Ir", "1d", 0.5, 0.5, 0.5], ["Ir", "2h", 0.5, 0.5, 0.2494], ["Ir", "4i", 0, 0.5, 0.1245], ["Ir", "4i", 0, 0.5, 0.3744]], "relaxed_in": "r²SCAN", "starting_structure": "a calculated one from the Alexandria database"}, "ground_state": {"method": "r²SCAN", "program": "dft", "energy_above_hull_meV_per_atom": 30}, "notes_on_the_results": {"notes": ["By their coarse meshes of k-points, the list's energies can be several meV off.", "Spins are opposed in all of the Co1–Co2 pairs at 3.73 Å and in half of the Co1–Co1 pairs at 3.79 Å.", "This is the lowest state found from 15 collinear starts. The list's distances and energies, per Co, are from rougher runs with fewer k-points, on the structure relaxed from parallel spins. With the two compared states relaxed and with the full k-points, this state lies 68 meV per Co below parallel spins. The list leaves out further states, from −60 up."]}}